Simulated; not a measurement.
{"formula": "ScNiSb", "space_group": "P6_3/mmc", "property": "optical response and colour of a metal", "method": {"name": "r²SCAN", "program": "dft", "known_error": "In our tests on 21 metals, its reflectance near 633 nm missed the measured one by 4 percentage points in the median, but by 19 to 28 in copper, TiN and AuAl₂, and in an earlier test by 38 in VN."}, "notes": ["The spectrum is that of independent particles, without local fields or spin–orbit coupling. The free electrons' damping isn't calculated, but taken as 0.1 eV. The transitions between bands are smeared by 0.1 eV, and their lifetimes, which would smooth peaks and dips, are left out.", "A reflectance is a flat surface's at normal incidence, and the colour is that of its mirror reflection in daylight. They and ε are means over polarisations. The film is free-standing and has that mean ε, and the sunlight is AM1.5G. The sphere is far smaller than the wavelength, and a value for a range is a mean over photon energy. The dip is the lowest clear local minimum from 390 to 750 nm, and its place is only rough.", "The lowest plasmon is taken as the first energy at which ε₁ rises through zero with an ε₂ under 2, or under 5 if that zero is sharp. The strongest peak of energy loss can lie far higher. Over 8 eV ε₁ often grazes zero, so the plasmon can be many eV wide, and another zero could have counted. Its energy hasn't been tested against measurement."], "caution": "The crystal's structure or ground state is in some doubt; see the notes after the results.", "structure": {"cell": {"a": 4.189, "c": 14.616}, "sites": [["Sc", "2a", 0, 0, 0], ["Sc", "2b", 0, 0, 0.25], ["Ni", "4f", "1/3", "2/3", 0.158], ["Sb", "4f", "1/3", "2/3", 0.6169]], "relaxed_in": "r²SCAN", "starting_structure": "a guess, made by putting other elements into a known structure and scaling its cell"}, "values": {"unscreened_plasma_energy_of_free_electrons_eV": 3.28, "least_unscreened_plasma_energy_over_polarisations_eV": 3.05, "polarisation_of_plasmon_and_onset": "along c", "lowest_plasmon_eV": 16.13, "interband_onset_eV": null, "reflectance_percent": {"450 nm": 41, "550 nm": 45, "633 nm": 46, "650 nm": 46}, "permittivity_at_633_nm": {"ε1": 4.0, "ε2": 15}, "dip_in_reflectance": {"wavelength_nm": 400, "reflectance_percent": 37}, "interband_ε2": {"0.5 eV": 32, "0.75 eV": 32, "1 eV": 20, "1.25 eV": 19, "1.5 eV": 17, "2 eV": 15, "3 eV": 9.7, "5 eV": 8.6}, "colour_CIELAB": {"L*": 73, "a*": 0, "b*": 5, "C*": 5}, "sunlight_absorbed_by_an_opaque_piece_percent": 51, "daylight_through_a_10_nm_film_percent": 31, "width_of_hyperbolic_range_eV": 0.0, "absorption_of_a_small_sphere_in_water_um2_per_um3": {"400 to 700 nm": 16, "700 to 1350 nm": 7.0}, "mean_interband_ε2_from_800_to_2500_nm": 24}, "ground_state": {"method": "r²SCAN", "program": "dft", "energy_above_hull_meV_per_atom": 209, "magnetic_order": "none"}, "notes_on_the_results": {"notes": ["The free electrons' plasma energy is 3.28 eV (3.0 across c and 3.7 along c). The plasmon is given for light polarised along c, where the crystal conducts best. That polarisation's ε₁ first rises through zero at 1.37 eV, but with an ε₂ of 14 that is too damped to count as a plasmon. The lowest zero that is sharp, or has little loss, is the plasmon at 16.13 eV.", "Up to 8 eV, the mean ε₂ of the transitions between bands has a local peak of 13 at 4.2 eV. For light polarised along c, the ε₂ of the transitions between bands is already over 1 at 0.3 eV, the lowest energy that is looked at, so no onset is given. A clear window, in which it stays under 1 just above the plasmon, is looked for only where the plasmon lies under 5 eV.", "At 633 nm, depending on the polarisation, it reflects 47% across c and 44% along c, a contrast of 3 points.", "The absorption of a small sphere of it in water has no strong, clear peak between 0.5 and 5 eV, but rises to 59 μm² per μm³ by 5 eV. The sphere's plasmon needs ε₁ near −3.5 and a small ε₂.", "From 1.02 eV to 1.37 eV, ε₁ is negative for one polarisation and positive for another, and that is the widest of several such stretches. But to count as hyperbolic it has to be larger in size than ε₂ in both, and no such range is 0.05 eV wide. Within that stretch it comes nearest at 1.11 eV, where ε is 4.2 + 19i across c and −4.3 + 20i along c.", "The remaining notes are on the crystal's structure and ground state.", "The crystal's relaxation moved far from the starting structure.", "The crystal lies 209 meV per atom above another structure of this formula, one from the Materials Project in space group F-43m."]}, "run_times": {"this_property": ["r²SCAN single point with independent-particle optics (12 atoms, 363 k-points, 195 bands, k·p interpolation between the k-points): 93 s on 4 vCPUs (AMD EPYC)."]}}